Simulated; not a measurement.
{"formula": "Sb16Se3", "space_group": "R-3m", "property": "Mössbauer parameters", "of": {"nucleus": "121Sb"}, "method": {"name": "r²SCAN+rVV10", "program": "dft", "known_error": "In our tests its isomer shifts missed 16 measured ones by 0.5 mm/s on average, and its quadrupole couplings missed 83 measured ones of various elements, three of them Sb's, by 10% in the median."}, "notes": ["The parameters are for atoms at rest. Velocities are for the γ ray of 37.13 keV. The coupling is eQVzz, for the ground level's tabulated quadrupole moment Q of −543 mb (Stone, IAEA, INDC(NDS)-0833, 2021). A site's number counts its element's sites in the structure's order.", "The isomer shift is against InSb, from the density at the nucleus by a straight line that is fitted to the measured shifts of 16 sites. In our tests that line put InSb itself at +0.47 mm/s, and not at zero. How well it ranks similar crystals hasn't been tested.", "Spin–orbit coupling is left out, which can move the gradients at and beside Sb. In our tests it moved some heavy elements' by next to nothing, and Bi's in Bi₂Se₃ by over half."], "caution": "Some of these results are doubtful; see the notes after them.", "values": {"sites": {"Sb1": {"isomer_shift_mm_per_s": -3.4, "quadrupole_coupling_mm_per_s": 2.15, "Vzz_1e21_V_per_m2": -4.91, "asymmetry": 0, "Vzz_axis": "along c"}, "Sb2": {"isomer_shift_mm_per_s": -2.47, "quadrupole_coupling_mm_per_s": 2.23, "Vzz_1e21_V_per_m2": -5.08, "asymmetry": 0, "Vzz_axis": "along c"}, "Sb3": {"isomer_shift_mm_per_s": -2.59, "quadrupole_coupling_mm_per_s": 2.18, "Vzz_1e21_V_per_m2": -4.98, "asymmetry": 0, "Vzz_axis": "along c"}, "Sb4": {"isomer_shift_mm_per_s": -2.64, "quadrupole_coupling_mm_per_s": 2.18, "Vzz_1e21_V_per_m2": -4.97, "asymmetry": 0, "Vzz_axis": "along c"}, "Sb5": {"isomer_shift_mm_per_s": -2.28, "quadrupole_coupling_mm_per_s": 2.01, "Vzz_1e21_V_per_m2": -4.58, "asymmetry": 0, "Vzz_axis": "along c"}, "Sb6": {"isomer_shift_mm_per_s": -6.95, "quadrupole_coupling_mm_per_s": 2.75, "Vzz_1e21_V_per_m2": -6.27, "asymmetry": 0, "Vzz_axis": "along c"}, "Sb7": {"isomer_shift_mm_per_s": -2.73, "quadrupole_coupling_mm_per_s": 2.3, "Vzz_1e21_V_per_m2": -5.25, "asymmetry": 0, "Vzz_axis": "along c"}, "Sb8": {"isomer_shift_mm_per_s": -2.54, "quadrupole_coupling_mm_per_s": 2.2, "Vzz_1e21_V_per_m2": -5.01, "asymmetry": 0, "Vzz_axis": "along c"}}, "mean_isomer_shift_mm_per_s": -3.2}, "structure": {"cell": {"a": 4.266, "c": 107.559}, "sites": [["Sb", "6c", 0, 0, 0.0515], ["Sb", "6c", 0, 0, 0.1021], ["Sb", "6c", 0, 0, 0.1595], ["Sb", "6c", 0, 0, 0.2096], ["Sb", "6c", 0, 0, 0.2675], ["Sb", "6c", 0, 0, 0.3173], ["Sb", "6c", 0, 0, 0.4211], ["Sb", "6c", 0, 0, 0.4713], ["Se", "3a", 0, 0, 0], ["Se", "6c", 0, 0, 0.3628]], "relaxed_in": "r²SCAN+rVV10", "starting_structure": "a guess, made by putting other elements into another crystal's structure, and relaxing or resizing it with learned potentials"}, "ground_state": {"method": "r²SCAN+rVV10", "program": "dft", "energy_above_hull_meV_per_atom": 13, "magnetic_order": "none"}, "notes_on_the_results": {"notes": ["At Sb3, a coarser mesh of k-points changes the quadrupole coupling by 0.11 mm/s.", "At Sb4, a coarser mesh of k-points changes the quadrupole coupling by 0.12 mm/s.", "At Sb5, a coarser mesh of k-points changes the quadrupole coupling by 0.13 mm/s.", "At Sb6, a coarser mesh of k-points changes the quadrupole coupling by 0.20 mm/s.", "By Löwdin's projections, Sb2's valence shell holds 1.77 s and 3.20 p electrons, of which the p orbital along the axis of Vzz holds 1.12 electrons, and the two across it 1.04 each on average; Sb6's valence shell holds 1.93 s and 2.54 p electrons, of which the p orbital along the axis of Vzz holds 0.89 electrons, and the two across it 0.83 each on average; Sb7's valence shell holds 1.79 s and 3.16 p electrons, of which the p orbital along the axis of Vzz holds 1.11 electrons, and the two across it 1.03 each on average. These counts move charge from anions to cations, so they compare only between sites with like neighbours, and to about 0.03 electron. In our tests an imbalance of under 0.2 electron followed the gradient poorly. In a few test crystals an s electron was worth about −19 mm/s of shift, and a p electron +1.", "The remaining notes are on the crystal's structure and ground state.", "The ground state's bands, in r²SCAN+rVV10, touch or overlap only slightly, and that functional can close a real gap."]}, "run_times": {"this_property": ["r²SCAN+rVV10 single point with electric field gradients, 2 runs (19 atoms): 24 s (169 k-points) and 46 s (484 k-points) on 16 vCPUs (AMD EPYC).", "r²SCAN+rVV10 single point (19 atoms, 169 k-points): 33 s on 16 vCPUs (AMD EPYC).", "Together these used 27 vCPU-minutes."]}}